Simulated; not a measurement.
{"formula": "YIrIn4", "space_group": "Pmma", "property": "plasma frequency and Fermi velocity", "method": {"name": "r²SCAN", "program": "The DFT code and BoltzTraP2 26.3.1", "known_error": "In our tests on 28 metals, its plasma frequencies missed the measured ones by 13% in the median and were mostly too high, most of all in the magnets Fe and FeSn, at 1.7 and 2.6 times the measured."}, "notes": ["BoltzTraP2 interpolated the bands from 353 irreducible k-points. The sums over the Fermi surface are at 300 K, without spin–orbit coupling. The plasma frequency is Drude's, unscreened. All electrons are taken to have one mean free path λ, which isn't calculated. Correlations that make electrons heavier are left out."], "values": {"plasma_frequency_eV": 2.15, "rms_fermi_velocity_1e5_m_per_s": 3.62, "resistivity_times_mean_free_path_1e-16_ohm_m2": 44.4, "lowest_plasma_frequency_eV": 2.08, "highest_plasma_frequency_eV": 2.22, "resistivity_times_mean_free_path_along_best_axis_1e-16_ohm_m2": 42.3, "resistivity_times_mean_free_path_along_worst_axis_1e-16_ohm_m2": 47.2}, "structure": {"cell": {"a": 8.537, "b": 4.331, "c": 7.34}, "sites": [["Y", "2e", 0.25, 0, 0.3962], ["Ir", "2e", 0.25, 0, 0.7928], ["In", "2a", 0, 0, 0], ["In", "2f", 0.25, 0.5, 0.0651], ["In", "4j", 0.0634, 0.5, 0.6816]], "relaxed_in": "r²SCAN", "starting_structure": "a calculated one from the Alexandria database"}, "ground_state": {"method": "r²SCAN", "program": "dft", "energy_above_hull_meV_per_atom": 72, "magnetic_order": "none"}, "notes_on_the_results": {"notes": ["The plasma frequency is 2.22 eV along c, 2.15 along a and 2.08 along b, with a root mean square of 2.15. On their own k-mesh, these sums have 0.31 states per eV and atom at the Fermi level.", "The resistivity times λ is 42.3 × 10⁻¹⁶ Ω m² along a, 43.9 along c and 47.2 along b, with a harmonic mean of 44.4."]}, "run_times": {"this_property": ["r²SCAN single point with band energies, 5 runs (12 atoms, 168 k-points): from 12 s (bands at 60 k-points) to 42 s (bands at 353 k-points) on 16 vCPUs (Intel Xeon), summing to 2.1 min.", "BoltzTraP2, band interpolation and Boltzmann transport, 3 runs (12 atoms, 7 bands): from 3 s (60 irreducible k-points) to 5 s (353 irreducible k-points) on 4 vCPUs (AMD EPYC), summing to 13 s.", "Together these used 35 vCPU-minutes."]}}